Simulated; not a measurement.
{"formula": "Ca2Ag7In12", "space_group": "P-6", "property": "orbital make-up of the electronic states", "method": {"name": "r²SCAN, with Löwdin's projections of the states", "program": "our DFT code", "known_error": "In our tests on 61 crystals, our DFT code and VASP agreed within 0.05 eV on a centre and 1 point on a share nine times in ten, but another choice of orbitals often changes a share by 10 to 60% of itself, and typically moves a centre by 0.1 eV, or by 0.3 for an early metal's d and 0.7 for a metal's p."}, "notes": ["Our DFT code projects the states on free atoms' orbitals, made orthogonal by Löwdin's method, and our own script averages over energy, so counts and shares are approximate.", "A shell's centre is the mean energy of the middle 80% of its filled states, over all its element's atoms, and its marks are the means around their 10% and 90% points. Its count includes its share of the bonds, so a formally empty shell has one too.", "Energies are from the Fermi level, and states are counted down to −12 eV, or −17 for In 5s and In 5p. A shell may have gaps between its marks, so its centre is a mean and needn't be a level. Weight in a distant band can pull a mark far out, and the centre too.", "Densities of states are of both spins, and are converged to about 5%, except beside narrow peaks and in dips. Those at the Fermi level are averaged over about 0.1 eV, so beside a steep edge they take in its tail.", "The rest of the states lies in shells that aren't named, such as most elements' outer s, or in no orbital, as between the atoms. Most metals' empty p shells aren't projected on, so their neighbours' counts and shares take in part of that weight.", "The empty d shell of Ca is projected on for the shares, and not for the counts.", "The d shell of Ca is wide enough to take in part of the neighbours' states, so its weight at the Fermi level can be too high.", "These states are calculated without spin–orbit coupling, which would split In 5p."], "values": {"filled_shells": {"Ag 4d": {"electrons_per_atom": 9.8, "centre_eV": -5.39, "lower_mark_eV": -6.1, "upper_mark_eV": -4.6}, "In 5s": {"electrons_per_atom": 1.3, "centre_eV": -5.37, "lower_mark_eV": -8.5, "upper_mark_eV": -1.3}, "In 5p": {"electrons_per_atom": 2.2, "centre_eV": -3.19, "lower_mark_eV": -7.3, "upper_mark_eV": -0.5}}, "states_at_the_fermi_level_per_eV_per_atom": 0.36, "mean_states_per_eV_per_atom_in_ranges_from_the_fermi_level": {"−1.5 to 0 eV": 0.38, "−0.3 to 0 eV": 0.38, "0 to 0.3 eV": 0.32, "0 to 1.5 eV": 0.34}, "shares_at_the_fermi_level_percent": {"In 5p": 60, "In 5s": 17, "Ca 3d": 8, "Ag 4d": 5, "the rest": 11}, "states_at_the_fermi_level_per_eV_per_atom_of_its_element": {"Ca 3d": 0.3, "Ag 4d": 0.052, "In 5s": 0.11, "In 5p": 0.38}}, "structure": {"cell": {"a": 11.391, "c": 4.35}, "sites": [["Ca", "1a", 0, 0, 0], ["Ca", "1d", "1/3", "2/3", 0.5], ["Ag", "1e", "2/3", "1/3", 0], ["Ag", "3j", 0.0809, 0.4713, 0], ["Ag", "3k", 0.2337, 0.1959, 0.5], ["In", "3j", 0.11, 0.7257, 0], ["In", "3j", 0.3828, 0.1737, 0], ["In", "3k", 0.0504, 0.2891, 0.5], ["In", "3k", 0.5292, 0.4223, 0.5]], "relaxed_in": "r²SCAN", "starting_structure": "a calculated one from the Alexandria database"}, "ground_state": {"method": "r²SCAN", "program": "our DFT code", "energy_above_hull_meV_per_atom": 53, "magnetic_order": "none"}, "notes_on_the_results": {"notes": ["Within 1.5 eV of the Fermi level the density of states, per eV and atom and averaged over about 0.1 eV, is highest (0.41) at −1.05 eV. Within 1.5 eV of the Fermi level it is lowest (0.28) at +0.30 eV."]}, "run_times": {"this_property": ["Our DFT code, r²SCAN single point with density of states, 2 runs (21 atoms, 128 k-points, 735-point k-mesh for the density of states): 1.7 to 3.5 min each on 16 vCPUs (Intel Xeon).", "Of these, the runs added for the analysis of the shells (methods run: r²SCAN) used 28 vCPU-minutes.", "Of these, the runs added for the analysis of the Fermi level (methods run: r²SCAN) used 56 vCPU-minutes.", "A calculation may also rest on runs that weren't added for it."]}}